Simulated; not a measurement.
{"formula": "Ba2Ag2NiO2Se2", "space_group": "I4/mmm", "property": "barrier to an ion's migration", "of": {"ion": "Ag", "charge": 1, "mechanism": "interstitial", "path": "the easiest"}, "method": {"name": "HSE06 in a supercell, on paths from nudged elastic bands in the learned potential PET-OMat", "program": "The DFT code, with UPET 0.3.1 and ASE 3.30 for the paths", "known_error": "In our tests on 21 barriers of charged defects in insulators, nearly all of them vacancies, HSE06 missed the measured one by 0.16 eV on average and was too low in 17, where r²SCAN missed by 0.13 eV; none of those tests was on a magnet."}, "notes": ["The barrier is the least energy, above the lowest form of one isolated interstitial, at which the hops that were found join into an endless path. The energy to make the interstitial, its binding to other defects, and zero-point motion are left out.", "The supercell has 72 atoms and repeats every 11.9 Å, with the crystal's lattice held. The interstitial is made by adding Ag⁺, against a uniform background charge, so no polaron goes with it. The lattice is r²SCAN's, and HSE06's own could give another barrier. The potential has no notion of charge, so its own energies may be those of another charge.", "The potential's own figures, the hops' lengths and the size corrections come from structures that the learned potential PET-OMat relaxed and DFT didn't. The potential was trained on PBE, and has no notion of charge.", "Each energy has its own size correction, for the strain between the defect and its periodic copies, which the potential finds in a cell of 288 atoms.", "HSE06 samples the supercell's whole zone with a mesh of 4 k-points.", "The search follows a limited number of forms and hops, and can miss a lower path.", "Fixed settings of the search for hops, unless a run says otherwise: BFGS relaxes the defect's forms to 0.015 eV/Å or for 150 steps, whichever comes first. Each hop is first relaxed halfway along, in up to 5 of the roomiest ways past the atoms in between. Only hops that may bear on a barrier, and a few more, get a band, by one of those ways. Another way gets one only if its middle lies below that band's top, so a lower way can be missed. A band starts with 5 to 9 images between its ends, and has springs of 1 eV/Å² and the improved tangent. FIRE moves it to 0.3 eV/Å or for 25 steps, and then, with its top image climbing and looser limits for the others, to 0.04 eV/Å or for 80 steps. A band that passes a resting place is split there. A top image that hasn't settled is then moved on its own, by BFGS. A hop is given up if its ends relax to other places, if over 0.12 eV/Å is left on its top image, or if an atom jumps over 2.2 Å between images. In a larger cell BFGS relaxes each form and saddle to 0.01 eV/Å or for 110 steps, with a saddle kept from moving along its unstable mode, or along its band if none is found. It counts as lost there if its fastest atom's distance to one of its 4 nearest neighbours changes by over 0.3 Å. Any band still running 120 minutes into the search is stopped, and so is any relaxation at 180 minutes.", "Fixed settings of the denser bands in PET-OMat: up to 12 hops that still have no saddle, and may decide the easiest path or the barrier that was asked for, get such bands from two starts, and keep the lower. Those have 7 to 35 images between their ends, whatever number the run has set, and springs of 5 eV/Å². FIRE moves them whole for up to 250 steps, and only then do their top images climb, by BFGS. They are given up 220 minutes into the search, and in this potential the search's other two limits on time are 180 minutes longer than usual.", "Fixed settings of DFT's correction of a hop: it takes up to 10 quasi-Newton steps, which start from the potential's force constants and move no atom over 0.2 Å. They end once the next is predicted to change the energy by under 0.02 eV, or 0.06 after the last that is allowed, and that change is added. A saddle whose first forces reach 0.15 eV/Å (rms) is also tested by a step off it, if any step is left. HSE06 takes its own such steps after the semilocal functional's, from that one's geometry and force constants wherever it has settled the cell.", "The remaining notes are on the crystal's structure and ground state.", "r²SCAN can choose the wrong magnetic order, or give one to a crystal that really has none."], "caution": "Some of these results are doubtful; see the notes after them.", "structure": {"cell": {"a": 4.218, "c": 20.013}, "sites": [["Ag", "4d", 0, 0.5, 0.25], ["Ba", "4e", 0, 0, 0.4143], ["Ni", "2a", 0, 0, 0], ["O", "4c", 0, 0.5, 0], ["Se", "4e", 0, 0, 0.161]], "relaxed_in": "r²SCAN", "starting_structure": "a calculated one from the Open Quantum Materials Database"}, "values": {"barrier_eV": 0.02, "path_crosses_the_crystal": "along ⟨110⟩, or along a like direction in a separate row", "hops_calculated_in_DFT": [{"between": "form B and form B", "atoms_move_in_step": false, "atoms_move_by_Å": [1.19, 1.12, 0.96, 0.95], "saddle_above_the_lowest_form_eV": 0.02}, {"between": "form B and form A", "atoms_move_by_Å": [1.03, 0.8], "saddle_above_the_lowest_form_eV": 0.05}, {"between": "form B and form A", "length_Å": 0.95, "saddle_above_the_lowest_form_eV": 0.05}, {"between": "form C and form A", "atoms_move_by_Å": [1.27, 0.95], "saddle_above_the_lowest_form_eV": 0.05}], "energy_above_the_lowest_form_eV": {"form C": 0.0, "form B": 0.01, "form A": 0.05}, "size_correction_in_the_barrier_eV": 0.01, "by_the_learned_potential_alone": {"barrier_eV": 0.0, "energies_along_the_limiting_hop_without_size_correction_eV": [0.0, 0.01, 0.01, 0.0, 0.01, 0.02, 0.02]}}, "ground_state": {"method": "r²SCAN", "program": "dft", "energy_above_hull_meV_per_atom": 62, "magnetic_order": "antiferromagnetic"}, "notes_on_the_results": {"notes": ["As the potential relaxes it, without DFT, the interstitial can rest in several forms. Form A is spread out, with 4 Ag atoms off their sites in place of 3, whose sites span 5.97 Å. Form B, which is as low, is spread out, with 3 Ag atoms off their sites in place of 2, whose sites span 2.98 Å. Form C, which is as low, is a pair of Ag atoms 2.62 Å apart, in place of one on a site of Ag. Form D, which is 0.70 eV higher, is a pair of Ag atoms 2.54 Å apart, in place of one on a site of Ag.", "The limiting hop is nearly flat, with its middle a little below its ends, so the barrier is the interstitial's own energy at those, above the lowest point of the path.", "In the potential the limiting hop only rises, with no saddle, so its top is the interstitial at its upper end.", "For comparison, r²SCAN by the DFT code puts the limiting saddle 0.00 eV above the same form of the interstitial, with the same correction for the cell's size, where HSE06 has −0.01.", "The supercell's net moment is 0.0 μB with the interstitial at rest, and 0.0 at the saddle. Each was started from one pattern of spins, and other states of the spins or orbitals, which weren't searched, could shift the barrier.", "On the interstitial as r²SCAN had relaxed it, HSE06 found forces of 0.05 eV/Å (rms), for which the change from relaxing, under 0.02 eV, was only estimated. On the saddle as r²SCAN had relaxed it, HSE06 found forces of 0.05 eV/Å (rms), and took 1 step, which moved atoms by up to 0.06 Å.", "Of 19 candidate hops, the potential has a finished band for 6. The search dropped 10 of the 19 beforehand, for lying over about 5 eV halfway or for sliding to another resting place. With no correction for the cell's size, it has the limiting hop's top at 0.02 eV. The lowest hops that this calculation left to the potential are one from form C to form A, in which the interstitial only turns in place, 2 atoms moving by 1.03 and 0.95 Å, with its top at 0.01 eV; one from form B to form B, in which 3 atoms move together, by 1.02, 0.84 and 0.84 Å, at 0.06 eV. Those with no finished band include one from form C to form B, of 0.96 Å, whose roughly relaxed middle lies at 0.07 eV.", "To the potential this lattice is squeezed, with a mean pressure of 2.1 GPa, which can shift its own values. PET-OMat learned the oxides and fluorides of Ni with a Hubbard U. PET-OMat takes no spins as input, and learned mostly from parallel ones.", "In the supercell the potential has 0.02 eV for the saddle that limits its own easiest path, and on the same structures, with no atom moved, a second potential, MACE-MPA-0, has −0.04 eV.", "The remaining notes are on the crystal's structure and ground state.", "Without a U, the gap in r²SCAN of a compound with moments on an open d shell can be several times too narrow."]}, "run_times": {"this_property": ["PBEsol+U single point, 4 runs (18 atoms, 15 k-points, spin-polarised): 15 to 18 s each on 4 vCPUs (AMD EPYC), summing to 65 s.", "PBEsol+U search for the lowest filling of the orbitals (18 atoms, 15 k-points, spin-polarised, light settings): 99 s on 4 vCPUs (AMD EPYC).", "HSE06 single point, 2 runs (18 atoms, 9 k-points, spin-polarised): 24 s each on 16 vCPUs (AMD EPYC).", "HSE06 single point, 10 runs (73 atoms, 4 k-points, spin-polarised, charged cell): 4.9 to 7.1 min each on 32 vCPUs (AMD EPYC), summing to 59 min.", "r²SCAN single point (18 atoms, 9 k-points, spin-polarised): 14 s on 4 vCPUs (AMD EPYC).", "r²SCAN single point, 14 runs (73 atoms, 4 k-points, spin-polarised, charged cell): 55 to 73 s each on 16 vCPUs (AMD EPYC), summing to 15 min.", "The learned potential PET-OMat, relaxations and nudged elastic bands for an interstitial's hops, then single points of the smaller cell in MACE-MPA-0 (73 atoms, at least 6 paths, minima and saddles relaxed again with 289 atoms): 4.4 min on 16 vCPUs (AMD EPYC).", "The learned potential PET-OMat, finite-difference Hessian to precondition DFT's steps, 7 runs (73 atoms): 35 to 52 s each on 4 vCPUs, summing to 4.8 min.", "Together these used 37 vCPU-hours."]}}